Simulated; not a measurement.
{"formula": "YbS", "space_group": "Fm-3m", "property": "the thermal expansion, the Grüneisen parameter, and the volume and bulk modulus when warm", "method": {"name": "quasi-harmonic phonons, starting from the crystal as relaxed in r²SCAN", "program": "The DFT code; the learned potential PET-OMat", "settings": {"functional": "r2SCAN", "axes": false}, "run_in": "r²SCAN", "by_quantity": ["bulk modulus: r²SCAN, Reuss's bound at 300 K", "Grüneisen parameter, linear thermal expansion: r²SCAN, quasi-harmonic to first order, at 300 K", "heat capacity: r²SCAN, quasi-harmonic to first order, at constant pressure, with the electrons' part, if any, at 300 K", "mean linear thermal expansion: r²SCAN, quasi-harmonic to first order"], "in_general": "Phonons at a few wavevectors are calculated with the crystal pulled and pushed, after relaxing it in the chosen functional. Grüneisen's relation gives the expansion, at the volume of 0 K. Further anharmonicity and magnetic disorder are left out. For 50 simple crystals at 300 K, PBEsol and r²SCAN were typically 5–10% off measurement, and one time in ten a quarter off (Adachi, 2009; Corruccini and Gniewek, 1961; others). The DFT code gives the forces and stresses. Our own scripts take the compliance and the phonons by finite differences, and sum over the modes. Learned potentials, on structures that they relaxed, usually guide the choice of wavevectors and swelling.", "caveats": ["Learned potentials only chose its wavevectors and screened its stability.", "Here the full approximation takes each frequency as a straight line in the strain. In our test on seven cubic crystals, a fifth to a third of its rise over the first-order value came from that simplification.", "This first-order formula was chosen here over the full quasi-harmonic one because it matched measured expansions better, and this crystal may have been among those compared."]}, "notes": ["Thermal expansion, quasi-harmonic to first order, in the DFT code with r²SCAN. The phonons are frozen waves at 5 special wavevectors, in supercells of up to 8 atoms, with the crystal pulled and pushed by up to 0.8%. The wavevectors were chosen by the learned potential PET-OMat, which gives 11.2 × 10⁻⁶/K for the mean coefficient, on a structure that the potential relaxed and DFT didn't. In our tests such a set typically missed a denser one's mean coefficient by 1%, and one time in ten by 4%."], "structure": {"cell": {"a": 5.558}, "sites": [["Yb", "4a", 0, 0, 0], ["S", "4b", 0.5, 0.5, 0.5]], "relaxed_in": "r²SCAN", "starting_structure": "a measured one from the Crystallography Open Database"}, "values": {"mean_linear_thermal_expansion_at_300_K_by_r²SCAN_in_10⁻⁶/K": 13.2, "mean_linear_thermal_expansion_from_300_to_1000_K_by_r²SCAN_in_10⁻⁶/K": 13.8, "mean_Grüneisen_parameter_at_300_K_by_r²SCAN": 1.45, "thermal_pressure_coefficient_at_300_K_by_r²SCAN_in_MPa/K": 2.65, "Reuss_bulk_modulus_at_300_K_by_r²SCAN_in_GPa": "64.8 (and 68.1 at 0 K without vibrations)", "heat_capacity_at_constant_pressure_at_300_K_by_r²SCAN_in_J/(K·mol_of_atoms)": 24.2, "volume_at_300_K_with_vibrations_by_r²SCAN_in_Å³_per_atom": "21.76 (and 21.46 without them)", "mean_linear_thermal_expansion_at_300_K_in_the_full_quasi-harmonic_approximation_by_r²SCAN_in_10⁻⁶/K": 14.1, "share_of_the_positive_part_of_the_expansion_at_300_K_that_modes_with_a_negative_Grüneisen_parameter_cancel_by_r²SCAN_in_%": 0}, "notes_on_the_results": {"notes": ["At 300 K the mean linear coefficient is 13.2 × 10⁻⁶/K. The mean coefficient is 8.5 at 100 K, 12.2 at 200 K, 13.6 at 400 K, 13.8 at 500 K, 13.9 at 700 K, 13.8 at 1000 K and 13.7 at 1300 K, and averages 13.8 from 300 to 1000 K. The modes and the stiffness are kept as at 0 K, so a real crystal's coefficient usually rises further when hot.", "At 300 K the coefficient is the mean Grüneisen parameter, 1.45, times the heat capacity, 1.83 J/(K cm³), over three times the bulk modulus, 66.8 GPa by Reuss's bound, all at the volume that zero-point motion gives at 0 K. The first two multiply to the thermal pressure coefficient, by which the pressure rises at fixed volume: 2.65 MPa/K. The full quasi-harmonic approximation, which lets the crystal soften as it swells, gives 14.1 × 10⁻⁶/K, which is no surer. Here the full approximation takes each frequency as a straight line in the strain. In our test on seven cubic crystals, a fifth to a third of its rise over the first-order value came from that simplification.", "The lower half of the modes, at 90 cm⁻¹ on average and with 96% of their kinetic energy on Yb, have a Grüneisen parameter of 1.36, and add 6.4 × 10⁻⁶/K to the mean coefficient. For the upper half (252 cm⁻¹, 96% on S) those are 1.64 and 6.9. In our test, a finer set of wavevectors typically moved such a parameter by under 0.1, but by up to 0.4, and a frequency by up to 6%. The electrons add −0.1 × 10⁻⁶/K to the mean coefficient. No mode at these wavevectors has a negative Grüneisen parameter.", "Zero-point motion changes the static crystal's volume by +0.55%, and warming to 300 K by a further +0.83%, which makes 21.76 Å³ per atom. That takes the bulk modulus from the static crystal's 68.1 GPa to 64.8. The heat capacity at 300 K is 23.8 J/(K·mol of atoms) at constant volume, and 24.2 at constant pressure. Of each, 0.5 is the electrons'.", "The calculated modes' frequencies follow, in cm⁻¹ at the volume of 0 K, with each one's Grüneisen parameter under an even pressure in brackets. At q = (1/4, 1/4, 1/4), which stands for 12.5% of the zone: 2 × 66 (1.86), 86 (1.25), 2 × 233 (1.88), 264 (1.45). At q = (1/2, 0, 0), which stands for 12.5% of the zone: 2 × 58 (0.53), 99 (1.89), 2 × 235 (1.92), 264 (1.40). At q = (3/4, 1/4, 1/4), which stands for 37.5% of the zone: 86 (1.53), 92 (1.51), 110 (1.16), 241 (1.75), 251 (1.65), 273 (1.41). At q = (1/2, 1/2, 0), which stands for 25.0% of the zone: 78 (0.69), 90 (2.11), 116 (1.44), 240 (1.70), 248 (1.75), 274 (1.34). At W, which stands for 12.5% of the zone: 2 × 91 (0.97), 106 (1.69), 257 (1.53), 2 × 258 (1.62). Here q is in the reciprocal axes of the conventional cell.", "In DFT the crystal is stable at the wavevectors that were calculated, near the volume that zero-point motion gives it, and hasn't been tested elsewhere. The electrons are smeared by 0.25 eV, which can hide an instability that comes from states near the Fermi level. The crystal is stable throughout the zone in the learned potential PET-OMat, on a structure that the potential relaxed and DFT didn't. Left out are defects, melting and other changes of phase, and any anharmonicity beyond the modes' shift with strain. Yb keeps one valence at every temperature here, though in some real metals that changes, and the volume with it."], "on_the_method": {"caveats": ["The wavevectors were chosen by the learned potential PET-OMat, which gives 11.2 × 10⁻⁶/K for the mean coefficient, on a structure that the potential relaxed and DFT didn't. In our tests such a set typically missed a denser one's mean coefficient by 1%, and one time in ten by 4%.", "For the upper half (252 cm⁻¹, 96% on S) those are 1.64 and 6.9. In our test, a finer set of wavevectors typically moved such a parameter by under 0.1, but by up to 0.4, and a frequency by up to 6%."]}}, "run_times": {"this_calculation": ["The learned potential PET-OMat, relaxation, and quasi-harmonic phonons in supercells (2-atom unit cell): 29 s on 4 vCPUs (AMD EPYC).", "r²SCAN single point, 18 runs: from 4 s (2 atoms, 17×17×17 k-mesh) to 1.8 min (8 atoms, 180 k-points) on 4 vCPUs (Intel Xeon), summing to 19 min.", "Together these used 77 vCPU-minutes."]}}